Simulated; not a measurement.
{"formula": "Ba3CdTa2O9", "space_group": "P-3m1", "property": "point defect", "of": {"defect": "Ta vacancy"}, "method": {"name": "DD-RSH-CAM supercell at one k-point, with the atoms held where r²SCAN left them after a search in PBEsol, and corrected for its size", "program": "VASP 6.6.1, with our DFT code for the band gap and the permittivities, and pydefect 0.10.1 for the correction"}, "notes": ["Charges from +1 to −5 were calculated, in a supercell of 90 atoms whose images lie 10.2 Å apart. There, at one mean-value k-point, away from Γ, VASP relaxed 57 defect structures with PBEsol, and then, with r²SCAN, the best at each charge that the defect held. A relaxation stops, often at its first step in the second functional, once it is predicted to gain under 4 meV more in the first or 8 meV in the second, and that gain is counted. One that runs out of steps may have up to 50 meV left. The size correction (after Kumagai and Oba) uses a static permittivity of 32 to 52 by axis.", "Only the nearest neighbours are listed, so longer bonds may be left out.", "The remaining notes are on the crystal's structure and ground state.", "In a wide-gap oxide of Ti, V, Nb, Ta, Mo or W, the gap in r²SCAN is typically 0 to 15% below the measured edge of absorption, by our tests.", "With spin–orbit coupling a gap in r²SCAN is usually too narrow, so it needn't be nearer the real one than the gap without."], "caution": "Some of these results are doubtful; see the notes after them.", "values": {"host_band_gap_eV": 6.29, "stable_charges": [1, 0, -1, -5], "further_charges_may_be_stable": true, "transition_levels": [{"charges": "+1/0", "above_valence_band_eV": 1.97, "below_conduction_band_eV": 4.32}, {"charges": "0/-1", "above_valence_band_eV": 2.37, "below_conduction_band_eV": 3.92}, {"charges": "-1/-5", "above_valence_band_eV": 3.32, "below_conduction_band_eV": 2.97}]}, "structure": {"cell": {"a": 5.885, "c": 7.273}, "sites": [["Ba", "1a", 0, 0, 0], ["Ba", "2d", "1/3", "2/3", 0.3369], ["Cd", "1b", 0, 0, 0.5], ["Ta", "2d", "1/3", "2/3", 0.832], ["O", "3e", 0.5, 0, 0], ["O", "6i", 0.1767, 0.8233, 0.6864]], "relaxed_in": "r²SCAN", "starting_structure": "a calculated one from the Materials Project"}, "ground_state": {"method": "r²SCAN", "program": "our DFT code", "energy_above_hull_meV_per_atom": 0, "magnetic_order": "none"}, "notes_on_the_results": {"notes": ["VASP then ran DD-RSH-CAM on seven of the defect's structures and on the perfect cell, with the atoms held. Those are the states that were stable in r²SCAN or might become so, and the hybrid hasn't tested any other charge. The valence-band top is the perfect cell's highest level, moved by r²SCAN's step from its k-point to the true top, and the gap of 6.3 eV is DD-RSH-CAM's by our DFT code. These values leave out spin–orbit coupling, which narrows the ground state's gap by 0.14 eV. DD-RSH-CAM's share of exact exchange falls from 100% at short range to 23% at long range, which is the inverse of the crystal's electronic permittivity, and is half way between at 0.3 Å. Where a band edge is made of d levels whose shell isn't full, DD-RSH-CAM's gap can be far too wide: by 1 to 3 eV in the monoxides from MnO to NiO (Liu et al., 2020, J. Phys.: Condens. Matter 32, 015502). In our tests it is 0.7 eV too wide in TiO₂, whose shell is empty, and in LiCoO₂, whose cobalt has no moment, it is 6.5 eV where HSE06 gives 4.2.", "As the Fermi level rises through the gap, the defect's charge goes from +1 to 0, then −1, then −5. (+1/0) lies 1.97 eV above the valence-band top and 4.32 eV below the conduction-band bottom. (0/−1) lies 2.37 eV above the valence-band top and 3.92 eV below the conduction-band bottom. (−1/−5) lies 3.32 eV above the valence-band top and 2.97 eV below the conduction-band bottom. It takes more than one electron at once (negative U), and there the charge −2 lies 0.33 eV higher, −3 lies 0.09 eV higher and −4 lies 0.33 eV higher.", "Counting from the valence-band top, the study from r²SCAN's energies, in HSE06's gap of 5.1 eV, has (+1/0) at 0.91 eV; (0/−1) at 1.67 eV; (−1/−5) at 2.48 eV. That puts (+1/0) 4.18 eV, (0/−1) 3.42 eV and (−1/−5) 2.61 eV below HSE06's conduction-band bottom.", "At a charge of −5, its 6 nearest O (at first 1.92 to 2.09 Å away) move about 0.25 Å outwards. At a charge of −1, one O atom nearby moves 1.5 Å towards the site, and then has 2 O at 1.48 Å. At a charge of 0, with one unpaired electron and 97% of the atoms' spin on three O, one O atom nearby moves 1.5 Å towards the site, and then has 2 O at 1.38 Å. At a charge of +1, one O atom nearby moves 1.7 Å, into the empty site, and then has 2 O at 1.43 to 1.47 Å, while one other O atom moves 1.2 Å, and 4 atoms have between them formed 3 O–O bonds of 1.43 to 1.47 Å.", "At a charge of 0, DD-RSH-CAM leaves a force of 2.7 eV/Å, net of any in the perfect cell, on an atom, so that state might gain up to some tenths of an eV by relaxing.", "At a charge of −3 or above, the vacancy's holes can bond the anions around it in many ways. So further starting structures brought those anions together, or moved one towards the empty site. The most promising new structures, if any, were also relaxed in r²SCAN, and count where it finds them clearly lower. A still lower one isn't ruled out. At a charge of −5 the correction for the cell's size is 1.7 eV. It takes the charge as a point, and hasn't been tested here at so high a charge, so what rests on that state is less sure than usual. Not every starting structure settled in the search for a distortion that traps a hole at a charge of −5, so a lower state at a charge of −4 may have been missed."], "on_the_method": {"known_error": "This sort of defect wasn't checked systematically, but donors' levels deeper than 0.1 eV were 0.4 eV from measured ones on average, and anion vacancies' 0.2 eV."}}, "run_times": {"this_property": ["Our DFT code, r²SCAN DFPT permittivity and Born charges with their ground state (15 atoms, 4×4×4 k-mesh, further k-points of its own for the field's response): 13 s on 16 vCPUs (AMD EPYC).", "Our DFT code, RPA@r²SCAN dielectric matrix at one q-point with its ground state (15 atoms, 9 k-points, 910 empty bands, 150 eV screening cutoff): 22 s on 16 vCPUs (Intel Xeon).", "Our DFT code, DD-RSH-CAM single point (15 atoms, 36 k-points): 20 s on 16 vCPUs (Intel Xeon).", "Our DFT code, DD-RSH-CAM's screened stand-in single point with band energies (15 atoms, 36 k-points, bands at 3 k-points): 44 s on 16 vCPUs (Intel Xeon).", "Our DFT code, r²SCAN single point (15 atoms, 4×4×4 k-mesh): 4 s on 4 vCPUs (AMD EPYC 9R45).", "Our DFT code, HSE06 single point with band energies (15 atoms, 36 k-points, bands at 3 k-points): 76 s on 16 vCPUs (Intel Xeon).", "Our DFT code, r²SCAN single point with band energies (15 atoms, 100 k-points, bands at 4 k-points): 16 s on 4 vCPUs (Intel Xeon).", "Our DFT code, r²SCAN DFPT Γ-point phonons, permittivity and Born charges with their ground state (15 atoms, 4×4×4 k-mesh, further k-points of its own for the field's response): 34 s on 16 vCPUs (AMD EPYC).", "pydefect, finite-size charge corrections, 75 runs: 1 to 7 s each on 4 vCPUs, summing to 2.9 min.", "Its runs, timed or not, include those on the perfect crystal, and the semilocal search for the defect's structures."]}}